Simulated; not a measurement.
{"formula": "Nb3Sb(PO4)6", "space_group": "Pc", "property": "relaxed structure and formation energy", "method": {"name": "r²SCAN", "program": "dft", "known_error": "On oxides and halides in our tests, it missed measured formation enthalpies by 0.07 eV per atom and volumes by 1% on average. Its competing phases and elements may have used any of our builds. Put on one zero, their energies agreed within 0.13 meV per atom in nine of ten, but about one magnetic run in fifty ended in another state."}, "notes": ["The values with spin–orbit coupling rest on a further run, with no atom moved. All the others leave it out.", "The hull is built from a list of measured and predicted phases of these elements, in the same method. Most of those were relaxed by a learned potential and then loosely by DFT, which in a few left the potential's cell as it was.", "In our tests the cohesive energies of 22 transition metals missed by 0.4 eV per atom on average, and a compound carries its elements' errors in proportion.", "A label such as Nb1 counts that element's sites, in the structure's order.", "The formation energy is relative to bcc Nb, rhombohedral Sb, black P (measured enthalpies usually start from red P or else from white P, which lies higher) and O₂ molecules.", "The relaxed crystal is itself among the listed phases, one from the Materials Project.", "The gap in r²SCAN is typically 20 to 30% too narrow, by our tests."], "caution": "Some of these results are doubtful; see the notes after them.", "structure": {"cell": {"a": 8.658, "b": 8.936, "c": 14.926, "beta": 124.31}, "sites": [["Nb", "2a", 0, 0.2256, 0], ["Nb", "2a", 0.2252, 0.2089, 0.7304], ["Nb", "2a", 0.4997, 0.2787, 0.4984], ["Sb", "2a", 0.7313, 0.2773, 0.2354], ["P", "2a", 0.1272, 0.118, 0.4804], ["P", "2a", 0.3326, 0.363, 0.9717], ["P", "2a", 0.3773, 0.1402, 0.2588], ["P", "2a", 0.6195, 0.3426, 0.7623], ["P", "2a", 0.8225, 0.0017, 0.6031], ["P", "2a", 0.9066, 0.4877, 0.6142], ["O", "2a", -0.0212, 0.1182, 0.666], ["O", "2a", 0.0838, 0.3929, 0.6547], ["O", "2a", 0.1004, 0.0541, 0.9642], ["O", "2a", 0.1768, 0.3549, 0.9922], ["O", "2a", 0.2157, 0.1467, 0.6018], ["O", "2a", 0.1949, 0.1987, 0.1566], ["O", "2a", 0.2559, 0.282, 0.8628], ["O", "2a", 0.2751, 0.1656, 0.4587], ["O", "2a", 0.362, 0.4702, 0.4588], ["O", "2a", 0.3337, 0.0093, 0.7923], ["O", "2a", 0.4313, 0.2536, 0.3507], ["O", "2a", 0.47, 0.2852, 0.78], ["O", "2a", 0.512, 0.2908, 0.0597], ["O", "2a", 0.5302, 0.1232, 0.2404], ["O", "2a", 0.5652, 0.2941, 0.6489], ["O", "2a", 0.6374, 0.0882, 0.5367], ["O", "2a", 0.6343, 0.4921, 0.2774], ["O", "2a", 0.7313, 0.3872, 0.5439], ["O", "2a", 0.8023, 0.2578, 0.8469], ["O", "2a", 0.8299, 0.1011, 0.1849], ["O", "2a", 0.8483, 0.0819, 0.0218], ["O", "2a", 0.9101, 0.4419, 0.2063], ["O", "2a", 0.9016, 0.3942, 0.0362], ["O", "2a", 0.9475, 0.2012, 0.4116]], "relaxed_in": "r²SCAN", "before_relaxation": {"source": "a calculated one from the Materials Project", "space_group": "Pc", "cell": {"a": 8.934, "b": 9.005, "c": 15.348, "beta": 125.4}, "sites": [["Nb", "2a", 0, 0.2149, 0], ["Nb", "2a", 0.2313, 0.215, 0.7327], ["Nb", "2a", 0.5035, 0.285, 0.5012], ["Sb", "2a", 0.7377, 0.2846, 0.239], ["P", "2a", 0.1332, 0.1326, 0.4816], ["P", "2a", 0.3214, 0.3658, 0.9701], ["P", "2a", 0.3925, 0.1386, 0.2649], ["P", "2a", 0.6275, 0.3482, 0.7663], ["P", "2a", 0.833, 0.0053, 0.6124], ["P", "2a", 0.901, 0.4991, 0.6119], ["O", "2a", 0.0048, 0.1031, 0.6855], ["O", "2a", 0.064, 0.3889, 0.6579], ["O", "2a", 0.0763, 0.0343, 0.9579], ["O", "2a", 0.1489, 0.3435, 0.9706], ["O", "2a", 0.196, 0.1611, 0.5974], ["O", "2a", 0.2204, 0.1868, 0.1536], ["O", "2a", 0.2813, 0.283, 0.8693], ["O", "2a", 0.3042, 0.1545, 0.4795], ["O", "2a", 0.3415, 0.4654, 0.4562], ["O", "2a", 0.3601, 0.0198, 0.7924], ["O", "2a", 0.4108, 0.2479, 0.3505], ["O", "2a", 0.4564, 0.3135, 0.7661], ["O", "2a", 0.4915, 0.3041, 0.0693], ["O", "2a", 0.565, 0.139, 0.2688], ["O", "2a", 0.585, 0.3126, 0.6551], ["O", "2a", 0.6673, 0.1123, 0.5426], ["O", "2a", 0.6814, 0.4922, 0.2991], ["O", "2a", 0.7146, 0.4162, 0.5352], ["O", "2a", 0.7827, 0.24, 0.8501], ["O", "2a", 0.8021, 0.09, 0.1808], ["O", "2a", 0.8583, 0.0839, 0.0351], ["O", "2a", 0.9089, 0.4218, 0.201], ["O", "2a", 0.9222, 0.3897, 0.0414], ["O", "2a", 0.9806, 0.2378, 0.4063]]}}, "values": {"formation_energy_eV_per_atom": -2.479, "energy_above_hull_meV_per_atom": 0, "cohesive_energy_eV_per_atom": 5.72, "band_gap_eV": 2.11, "gap_is_direct": false, "least_direct_gap_eV": 2.16, "density_g_per_cm3": 3.38, "volume_Å3_per_atom": 14.03, "magnetic_order": "none", "formation_energy_with_spin_orbit_eV_per_atom": -2.478, "band_gap_with_spin_orbit_eV": 2.08, "least_direct_gap_with_spin_orbit_eV": 2.14, "dimensions_of_bonding": 3, "is_polar": true, "nearest_neighbours_Å": {"P–O": 1.49, "Nb–O": 1.93, "Sb–O": 2.12}, "neighbours": {"Nb1, Nb2 and Nb3": "6 O at 1.93 to 1.99 Å [NbO₆ octahedron, angles 85 to 97°]", "Sb": "6 O at 2.12 to 2.35 Å [SbO₆ octahedron, uneven bonds, angles 82 to 102°]", "P1, P2, P3, P4, P5 and P6": "4 O at 1.49 to 1.56 Å", "O1, O2, O3, O4, O5, O6, O7, O8, O9, O10, O11, O12, O15, O16, O18, O19, O21 and O23": "1 P at 1.54 to 1.56 Å and 1 Nb at 1.93 to 1.99 Å (P–O–Nb 140 to 168°)", "O13, O14, O17, O20, O22 and O24": "1 P at 1.49 to 1.50 Å and 1 Sb at 2.12 to 2.35 Å (P–O–Sb 136 to 154°)"}, "lowest_mixture_of_other_formulas": [{"formula": "Nb5O2(PO4)7", "space_group": "C2/c", "share_of_atoms": 0.741, "formation_energy_eV_per_atom": -2.613}, {"formula": "Sb2P4O13", "space_group": "C2/c", "share_of_atoms": 0.224, "formation_energy_eV_per_atom": -2.09, "structure_is_by_analogy": true}, {"formula": "SbPO4", "space_group": "P2_1/m", "share_of_atoms": 0.035, "formation_energy_eV_per_atom": -2.025, "structure_is_from": "the Materials Project"}], "energy_above_that_mixture_meV_per_atom": -4}, "notes_on_the_results": {"notes": ["DFT reaches this structure both by itself and after a learned potential has taken the relaxation's first steps. No distortion of lower symmetry was looked for, except any that an order of spins or orbitals brings, so the crystal may be unstable against one.", "The crystal's relaxation moved far from the starting structure.", "Through its 6 O, each Nb shares corners with 6 P. Through its 6 O, Sb shares corners with 6 P. Through its 4 O, each P shares corners with 3 Nb and 1 Sb.", "Another structure of this formula, one from the Materials Project in space group R3, lies 4 meV per atom above the crystal, which counts as a tie, and its volume is about 3% larger.", "No moments survive from a start with parallel spins.", "The band gap is indirect, from the zone-boundary point k = (0.5, 0, 0) to the zone-boundary point k = (0, 0.5, 0). The least direct gap lies at the zone-boundary point k = (0, 0.5, 0). Here k is in the reciprocal axes of the conventional cell."]}, "run_times": {"relaxation_and_ground_state": ["The learned potential PET-MAD, first guess at the structure, which DFT may not use (68 atoms): 40 s on 4 vCPUs (AMD EPYC).", "r²SCAN single point, 4 runs (68 atoms): from 21 s (8 k-points) to 45 s (12 k-points, spin-polarised) on 16 vCPUs, summing to 1.9 min.", "r²SCAN relaxation, 2 runs (68 atoms): 26 s (8 k-points, 9 steps) and 36 s (12 k-points, 7 steps) on 16 vCPUs.", "r²SCAN single point with band energies, 3 runs (68 atoms, 12 k-points): from 49 s (bands at 20 k-points) to 2.1 min (bands at 50 k-points) on 16 vCPUs, summing to 4.3 min.", "r²SCAN+SOC single point with band energies (68 atoms, 8 k-points, bands at 13 k-points): 87 s on 16 vCPUs (AMD EPYC).", "Together these used 2.4 vCPU-hours."]}}